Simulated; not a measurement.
{"formula": "Eu2NiMnO6", "space_group": "P2_1/c", "property": "electric field gradients and quadrupole couplings", "method": {"name": "r²SCAN+U (U = 2.4 eV on Ni and 1.7 eV on Mn)", "program": "our DFT code", "known_error": "In our tests on 74 crystals, none a known magnet or with a U, 83 quadrupole couplings lay typically 10% from the measured ones, but small ones can be far off, and in four salts with nearly degenerate d orbitals Fe's Mössbauer splittings were mostly 1.6 to 3 times too large."}, "notes": ["The gradients are for atoms at rest. Vzz is the tensor's principal value of largest size. A coupling is the size of eQVzz/h, for the isotope's tabulated quadrupole moment Q (Stone, IAEA, INDC(NDS)-0833, 2021). A site's number counts its element's sites in the structure's order.", "Spin–orbit coupling is left out, which can move the gradients at and beside Eu. In our tests it moved some heavy elements' by next to nothing, and Bi's in Bi₂Se₃ by over half.", "The gradient at Ni is less sure than the known error says. In our repeats of gradients over 0.3 × 10²¹ V/m² that passed our other checks, our DFT code's and VASP's sizes differed by over a quarter at 17 of 48 sites of Ni and 12 of 44 of Ir, against 4% of all others.", "The gradients are those of the magnetic state, whose order, uneven filling of the orbitals or slight distortion can give a site a gradient or an asymmetry that the structure's symmetry forbids. Where it makes a site's atoms differ, the largest is given. An NQR line leaves out the hyperfine field of that order, which would split it.", "The remaining notes are on the crystal's structure and ground state.", "r²SCAN puts Eu's filled 4f levels too high, which narrows the gap of a compound of divalent Eu or closes it, and its volume can be 5% too small. It also binds trivalent Eu too weakly, by about 0.6 eV for each Eu atom beyond its usual error, in our test against measurement.", "Beside the open 4f shell of trivalent Ce, Eu or Yb, the gap in r²SCAN+U usually opens at the 4f levels, and was 4 to 8 times too narrow in our tests on five oxides.", "r²SCAN+U can choose the wrong magnetic order, or give one to a crystal that really has none."], "caution": "The crystal's structure or ground state is in some doubt; see the notes after the results.", "structure": {"cell": {"a": 5.362, "b": 5.44, "c": 9.317, "beta": 125}, "sites": [["Eu", "4e", 0.2443, 0.0447, 0.7495], ["Ni", "2a", 0, 0, 0], ["Mn", "2d", 0.5, 0, 0.5], ["O", "4e", 0.1672, 0.1892, 0.4609], ["O", "4e", 0.273, 0.7064, 0.4606], ["O", "4e", 0.337, 0.0193, 0.2578]], "relaxed_in": "r²SCAN+U (U = 2.4 eV on Ni and 1.7 eV on Mn)", "starting_structure": "a guess, made by putting other elements into another crystal's structure, and relaxing or resizing it with learned potentials"}, "values": {"sites": {"Eu": {"Vzz_1e21_V_per_m2": null}, "Ni": {"Vzz_1e21_V_per_m2": -0.96, "asymmetry": 0.76, "isotope": "61Ni", "quadrupole_coupling_size_MHz": 3.78, "highest_NQR_line_MHz": 2.06}, "Mn": {"Vzz_1e21_V_per_m2": -0.59, "asymmetry": 0.75, "Vzz_axis": "towards a neighbouring O", "isotope": "55Mn", "quadrupole_coupling_size_MHz": 4.74, "highest_NQR_line_MHz": 1.31}, "O1": {"Vzz_1e21_V_per_m2": 6.69, "asymmetry": 0.23, "isotope": "17O", "quadrupole_coupling_size_MHz": 4.14, "highest_NQR_line_MHz": 1.23}, "O2": {"Vzz_1e21_V_per_m2": 7.0, "asymmetry": 0.31, "isotope": "17O", "quadrupole_coupling_size_MHz": 4.34, "highest_NQR_line_MHz": 1.28}, "O3": {"Vzz_1e21_V_per_m2": 7.06, "asymmetry": 0.17, "isotope": "17O", "quadrupole_coupling_size_MHz": 4.37, "highest_NQR_line_MHz": 1.3}}}, "ground_state": {"method": "r²SCAN+U", "program": "our DFT code", "energy_above_hull_meV_per_atom": 0, "magnetic_order": "ferromagnetic"}, "notes_on_the_results": {"notes": ["In 10²¹ V/m², Vzz comes out as −13.8 (asymmetry 0.58) at Eu. That isn't given as a value, since the f shell isn't half full, and this calculation can't be relied on for which of its orbitals are filled.", "By Löwdin's projections, Mn's d orbitals hold 4.99 electrons, and dxy + dx²−y² − (dxz + dyz)/2 − dz² is −0.01, with z along the axis of Vzz. These counts move charge from anions to cations, so they compare only between sites with like neighbours, and to about 0.03 electron. A positive imbalance makes Vzz more positive, but uneven p orbitals, which aren't counted, often outweigh it.", "The remaining notes are on the crystal's structure and ground state.", "Its Eu has a moment of about 6 μB, which marks it as trivalent, or nearly so. The real trivalent ion has no moment in its ground state, since its orbital moment, which is left out here, cancels its spin. r²SCAN+U also puts its one empty majority-spin 4f level at or just above the Fermi level, which closes any real gap or makes it far too narrow.", "The electrons with a U may settle in several states, and this is the lowest that a search found in this cell."]}, "run_times": {"this_property": ["Our DFT code, r²SCAN+U single point with electric field gradients (20 atoms, 200 k-points, spin-polarised): 1.9 min on 16 vCPUs (Intel Xeon).", "Our DFT code, r²SCAN+U single point (20 atoms, 200 k-points, spin-polarised): 2.1 min on 16 vCPUs (Intel Xeon).", "Together these used 63 vCPU-minutes."]}}